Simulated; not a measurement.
{"material": "LaPd2Al3", "space_group": "P6/mmm (191)", "method": "Plane-wave PAW DFT in our DFT code, on a perfect, fully ordered crystal, which may really be disordered, or stable only at another pressure or temperature. The main method, r²SCAN, relaxed it at 0 K within its space group, and searched its primitive cell for a lower electronic or magnetic state. Its Fermi surface is in r²SCAN, PBEsol, LAK (the meta-GGA of Lebeda, Aschebrock and Kümmel), HSE06 and r²SCAN with spin–orbit coupling, all from that structure and any moments, with no further search. Spin–orbit coupling is left out unless it's named. The interpolated bands were cut into sheets at a row of energies, for a thermal mean at 295 K, and Chambers's formula was summed over the electrons' semiclassical orbits on them, without magnetic breakdown. Except in any section on phonons, the scattering isn't calculated. Every state is assumed to have either the same mean free path λ or the same relaxation time, whose size then cancels from the weak-field Hall coefficient. In r²SCAN, PBEsol, LAK, HSE06 and r²SCAN with spin–orbit coupling the sheets are the program's coarser ones, since the run with the usual ones failed. The Hall tensors for assumed scattering in r²SCAN, PBEsol, LAK, HSE06 and r²SCAN with spin–orbit coupling, at 295 K, and any bands' parts of them, come instead from further runs, in which our own code summed the weak-field limit of Chambers's formula over the sheets' triangles, with no orbits. Those sheets were cut at the usual accuracy, though in r²SCAN, PBEsol, LAK, HSE06 and r²SCAN with spin–orbit coupling without the program's optional refinement.", "definitions": "The Hall tensor R is that of E = (R B) × J, and is negative for electrons. Its mean is a third of its trace. The Hall density is 1/|eR|, from that mean, and counts the carriers only for a single round pocket. ρλ is the resistivity times an equal path, and its mean is that of the mean conductivity. The Hall mobility is the size of the mean R over the mean resistivity, so in an anisotropic metal it mixes directions. It's left out where the anisotropy is extreme, or puts it above the mobility for every choice of axes. The ballistic conductance is per area of the named plane. x lies along a, y in the plane of a and b, and z at right angles to both.", "tests": "Our tests, as shares of a Hall tensor's largest component (or of 0.5e-10 m³/C, if that is more), for assumed scattering: in the main method, finer meshes and sheets moved about 4,000 metals' tensors at 0 K by a median 0.3%, about one in 100 by over 10%, and the worst by 56%. Our own sum over the triangles stands in for the orbits where the usual sheets failed, where ρλ differs over tenfold between directions, or where the tensors at 0 and 295 K lie very far apart. In PBEsol, VASP with BoltzTraP2 repeated 131 cells of up to 8 atoms within a median 2.5% for equal paths and 5% for equal times, though a tenth were over about 20% off, and the worst 73%. The finer settings moved the mean transverse magnetoresistance at 100 T nm by a median 0.3% of itself and up to 20%, where it's over 0.001%. HSE06's k-mesh is twice as coarse as the others', and neither it nor the phonons' meshes were tested.", "lab_check": "Our Hall coefficients missed their lab check, which was fixed beforehand for equal paths. In 15 nonmagnetic compounds at room temperature, two of them silicides and none an aluminide, the main method's differed from the measured ones by a median 59%, with one sign wrong, and 5 of 14 elements' signs were wrong too. For equal times the compounds' differed by 57%, with no sign wrong. With the phonons' own scattering they differed by 39%, with no sign wrong, in the 14 that gave a value. Most of the measurements are of films or were read off figures, and three doubtful ones were left out. Other studies of three of our worst misses, which we looked for only afterwards, differ from those used by up to tenfold and lie nearer to ours, so these figures may overstate our errors up to twofold.", "doubts": ["Some of these results are doubtful; see the notes after them."], "with_the_phonons'_scattering": "Its phonons weren't calculated, so its stability is unchecked too.", "Hall_coefficient_at_295_K_for_assumed_scattering_1e-10_m3_C": {"r²SCAN": {"equal_mean_free_paths": {"field along a": 0.23, "field along c": 1.49, "mean": 0.649}, "equal_relaxation_times": {"field along a": 0.018, "field along c": 1.06, "mean": 0.367}}, "PBEsol": {"equal_mean_free_paths": {"field along a": 0.286, "field along c": 1.45, "mean": 0.676}, "equal_relaxation_times": {"field along a": -0.044, "field along c": 1.47, "mean": 0.459}}, "LAK": {"equal_mean_free_paths": {"field along a": 0.088, "field along c": 1.43, "mean": 0.536}, "equal_relaxation_times": {"field along a": -0.012, "field along c": 0.4, "mean": 0.125}}, "HSE06": {"equal_mean_free_paths": {"field along a": 0.718, "field along c": 1.55, "mean": 0.995}, "equal_relaxation_times": {"field along a": 0.542, "field along c": 1.62, "mean": 0.901}}, "r²SCAN with spin–orbit coupling": {"equal_mean_free_paths": {"field along a": 0.274, "field along c": 1.43, "mean": 0.661}, "equal_relaxation_times": {"field along a": 0.193, "field along c": 1.09, "mean": 0.494}}}, "its_mean_for_equal_paths": {"sign": "All 5 methods with a value have it positive, though they share that assumption.", "range_across_methods_1e-10_m3_C": 0.459, "as_percent_of_their_mean_size": 65.0}, "from_that_mean": {"r²SCAN": {"sign": "as of holes", "Hall_density_1e22_per_cm3": 9.62, "Hall_density_per_atom": 1.79, "Hall_mobility_for_each_nm_of_path_cm2_V_s": 0.546}, "PBEsol": {"sign": "as of holes", "Hall_density_1e22_per_cm3": 9.24, "Hall_density_per_atom": 1.72, "Hall_mobility_for_each_nm_of_path_cm2_V_s": 0.573}, "LAK": {"sign": "as of holes", "Hall_density_1e22_per_cm3": 11.6, "Hall_density_per_atom": 2.16, "Hall_mobility_for_each_nm_of_path_cm2_V_s": 0.445}, "HSE06": {"sign": "as of holes", "Hall_density_1e22_per_cm3": 6.27, "Hall_density_per_atom": 1.17, "Hall_mobility_for_each_nm_of_path_cm2_V_s": 0.826}, "r²SCAN with spin–orbit coupling": {"sign": "as of holes", "Hall_density_1e22_per_cm3": 9.45, "Hall_density_per_atom": 1.76, "Hall_mobility_for_each_nm_of_path_cm2_V_s": 0.549}}, "by_band_in_r²SCAN_for_equal_paths": {"about": "The bands near the Fermi level, upwards in energy, but for those with next to no part. Two that a screw axis sticks together on a face of the zone count as one.", "bands": [{"percent_of_the_conductivity": 1.2, "part_of_the_mean_Hall_coefficient_1e-10_m3_C": 0.333}, {"percent_of_the_conductivity": 6.4, "part_of_the_mean_Hall_coefficient_1e-10_m3_C": 0.902}, {"percent_of_the_conductivity": 48.9, "part_of_the_mean_Hall_coefficient_1e-10_m3_C": 1.97}, {"percent_of_the_conductivity": 42.2, "part_of_the_mean_Hall_coefficient_1e-10_m3_C": -2.36}, {"percent_of_the_conductivity": 1.2, "part_of_the_mean_Hall_coefficient_1e-10_m3_C": -0.199}]}, "magnetoresistance": {"about": "The rise of the resistivity in a field, in % and to no finer than 0.001, for equal paths. It depends only on the field times the path. A mean is over fields and currents along x, y and z. These values have no lab check.", "transverse_mean": {"r²SCAN": {"100 T nm": 3.6, "1000 T nm": 67.0}, "PBEsol": {"100 T nm": 3.5, "1000 T nm": 66.0}, "LAK": {"100 T nm": 3.5, "1000 T nm": 66.0}, "HSE06": {"100 T nm": 3.3, "1000 T nm": 62.0}, "r²SCAN with spin–orbit coupling": {"100 T nm": 3.4, "1000 T nm": 66.0}}, "longitudinal_mean": {"r²SCAN": {"100 T nm": 1.4, "1000 T nm": 20.0}, "PBEsol": {"100 T nm": 1.4, "1000 T nm": 20.0}, "LAK": {"100 T nm": 1.4, "1000 T nm": 19.0}, "HSE06": {"100 T nm": 1.2, "1000 T nm": 17.0}, "r²SCAN with spin–orbit coupling": {"100 T nm": 1.3, "1000 T nm": 19.0}}, "in_r²SCAN_at_100_T_nm": {"field along x": {"current along x": 1.4, "current along y": 2.9, "current along z": 3.1}, "field along y": {"current along x": 2.8, "current along y": 1.5, "current along z": 3.2}, "field along z": {"current along x": 4.6, "current along y": 4.6, "current along z": 1.4}}}, "Fermi_surface": {"r²SCAN": {"rho_lambda_1e-16_ohm_m2": {"along a": 10.7, "along c": 15.4, "mean": 11.9}, "mean_speed_1e5_m_s": 7.5, "ballistic_conductance_1e15_S_m2": {"(0001)": 0.462, "(10-10)": 0.65, "(11-20)": 0.663, "(10-11)": 0.622}}, "PBEsol": {"rho_lambda_1e-16_ohm_m2": {"along a": 10.7, "along c": 14.9, "mean": 11.8}, "mean_speed_1e5_m_s": 6.93, "ballistic_conductance_1e15_S_m2": {"(0001)": 0.48, "(10-10)": 0.651, "(11-20)": 0.664, "(10-11)": 0.629}}, "LAK": {"rho_lambda_1e-16_ohm_m2": {"along a": 10.7, "along c": 16.0, "mean": 12.0}, "mean_speed_1e5_m_s": 7.59, "ballistic_conductance_1e15_S_m2": {"(0001)": 0.443, "(10-10)": 0.644, "(11-20)": 0.658, "(10-11)": 0.611}}, "HSE06": {"rho_lambda_1e-16_ohm_m2": {"along a": 10.8, "along c": 15.5, "mean": 12.0}, "mean_speed_1e5_m_s": 8.37, "ballistic_conductance_1e15_S_m2": {"(0001)": 0.46, "(10-10)": 0.64, "(11-20)": 0.654, "(10-11)": 0.613}}, "r²SCAN with spin–orbit coupling": {"rho_lambda_1e-16_ohm_m2": {"along a": 10.8, "along c": 15.6, "mean": 12.0}, "mean_speed_1e5_m_s": 7.41, "ballistic_conductance_1e15_S_m2": {"(0001)": 0.457, "(10-10)": 0.641, "(11-20)": 0.655, "(10-11)": 0.614}}}, "at_0_K": {"Hall_coefficient_1e-10_m3_C": {"r²SCAN": {"equal_mean_free_paths": {"field along a": 0.199, "field along c": 1.51, "mean": 0.637}, "equal_relaxation_times": {"field along a": 0.004, "field along c": 1.04, "mean": 0.349}}}, "largest_change_of_a_component_with_finer_meshes_and_sheets_in_r²SCAN": {"equal_mean_free_paths": {"1e-10_m3_C": 0.003, "percent_of_the_largest_component": 0.2}, "equal_relaxation_times": {"1e-10_m3_C": 0.006, "percent_of_the_largest_component": 0.5}}}, "copper_calculated_likewise": {"Hall_coefficient_at_295_K_1e-10_m3_C": {"with_the_phonons'_scattering": {"r²SCAN": -0.399, "PBEsol": -0.389, "RPBE": -0.477}, "equal_mean_free_paths": {"r²SCAN": -0.357, "PBEsol": -0.358, "LAK": -0.35, "HSE06": -0.375}, "equal_relaxation_times": {"r²SCAN": -0.452, "PBEsol": -0.453, "LAK": -0.444, "HSE06": -0.472}}, "transverse_magnetoresistance_at_100_T_nm_percent": {"r²SCAN": 0.027, "PBEsol": 0.027, "LAK": 0.027, "HSE06": 0.028}}, "structure_in_r²SCAN": {"conventional_cell": {"lengths_A": [5.5031, 5.5031, 4.2529], "angles_deg": [90.0, 90.0, 120.0]}, "primitive_vectors_A": [[5.5031, 0.0, 0.0], [-2.7515, 4.7658, 0.0], [0.0, 0.0, 4.2529]], "fractional_sites": [["La", 0.0, 0.0, 0.0], ["Pd", 0.3333, 0.6667, 0.0], ["Pd", 0.6667, 0.3333, 0.0], ["Al", 0.5, 0.0, 0.5], ["Al", 0.0, 0.5, 0.5], ["Al", 0.5, 0.5, 0.5]]}, "notes_on_the_results": {"doubts": ["In HSE06 the program warned of a possible lower state, with a gap or unpaired spins, though true metals can get that warning too. None was searched for.", "In r²SCAN its bands' parts of the mean Hall coefficient for equal paths nearly cancel, so unequal scattering could change even its sign."]}, "run_times": ["r²SCAN relaxation of the crystal, with a search for lower electronic states, in our DFT code (6 atoms): 59 s on 32 vCPUs (Intel Xeon).", "r²SCAN Fermi sheets at 295 K, with their orbits in a magnetic field, in our DFT code, in which at least one calculation stopped for want of memory: 25 s on 16 vCPUs (AMD EPYC).", "r²SCAN Fermi sheets at 295 K, with their orbits in a magnetic field, in our DFT code (6 atoms): 72 s on 16 vCPUs (Intel Xeon).", "r²SCAN Fermi sheets at 0 K, with their orbits in a magnetic field, in our DFT code, 2 runs (6 atoms): 30 to 100 s each on 16 vCPUs (AMD EPYC, Intel Xeon).", "PBEsol Fermi sheets at 295 K, with their orbits in a magnetic field, in our DFT code, in which at least one calculation stopped for want of memory: 35 s on 16 vCPUs (Intel Xeon).", "PBEsol Fermi sheets at 295 K, with their orbits in a magnetic field, in our DFT code (6 atoms): 65 s on 16 vCPUs (Intel Xeon).", "LAK Fermi sheets at 295 K, with their orbits in a magnetic field, in our DFT code, in which at least one calculation stopped for want of memory: 31 s on 16 vCPUs (Intel Xeon).", "LAK Fermi sheets at 295 K, with their orbits in a magnetic field, in our DFT code (6 atoms): 59 s on 16 vCPUs (AMD EPYC).", "HSE06 Fermi sheets at 295 K, with their orbits in a magnetic field, in our DFT code, in which at least one calculation stopped for want of memory: 92 s on 16 vCPUs (AMD EPYC 9755).", "HSE06 Fermi sheets at 295 K, with their orbits in a magnetic field, in our DFT code (6 atoms): 43 s on 16 vCPUs (AMD EPYC).", "r²SCAN with spin–orbit coupling Fermi sheets at 295 K, with their orbits in a magnetic field, in our DFT code, in which at least one calculation stopped for want of memory: 178 s on 16 vCPUs (AMD EPYC 9755).", "r²SCAN with spin–orbit coupling Fermi sheets at 295 K, with their orbits in a magnetic field, in our DFT code (6 atoms): 75 s on 16 vCPUs (AMD EPYC).", "r²SCAN Fermi sheets at 295 K, for the sum over their triangles, in our DFT code (6 atoms): 84 s on 16 vCPUs (Intel Xeon).", "PBEsol Fermi sheets at 295 K, for the sum over their triangles, in our DFT code (6 atoms): 33 s on 16 vCPUs (Intel Xeon).", "LAK Fermi sheets at 295 K, for the sum over their triangles, in our DFT code (6 atoms): 289 s on 16 vCPUs (Intel Xeon).", "HSE06 Fermi sheets at 295 K, for the sum over their triangles, in our DFT code (6 atoms): 62 s on 16 vCPUs (Intel Xeon).", "r²SCAN with spin–orbit coupling Fermi sheets at 295 K, for the sum over their triangles, in our DFT code (6 atoms): 123 s on 16 vCPUs (Intel Xeon)."]}